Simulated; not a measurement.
{"formula": "Mg6TiO8", "space_group": "Fm-3m", "property": "electronic permittivity and Born charges", "method": {"name": "HSE06 perturbation theory, with the ions held, on the structure from r²SCAN", "program": "dft", "known_error": "In our tests of HSE06 on 19 crystals without moments, the electronic permittivity was typically 2% from the measured one, and at worst 35% too low."}, "notes": ["The indices and the reflectance, at normal incidence, hold well below the gap and above the vibrations, and the polarisability is by Clausius and Mossotti's relation.", "Tensors have x along a and y in the plane of a and b, and a Born tensor is that of the atom at its site's listed position, with a row for each direction of the field. An element's sites are numbered in the structure's order.", "The structure's stability wasn't tested in HSE06.", "The remaining notes are on the crystal's structure and ground state.", "In a wide-gap oxide of Ti, V, Nb, Ta, Mo or W, the gap in r²SCAN is typically 0 to 15% below the measured edge of absorption, by our tests."], "structure": {"cell": {"a": 8.427}, "sites": [["Mg", "24d", 0, 0.25, 0.25], ["Ti", "4a", 0, 0, 0], ["O", "8c", 0.25, 0.25, 0.25], ["O", "24e", 0.2319, 0, 0]], "relaxed_in": "r²SCAN", "starting_structure": "a calculated one, made by putting other elements into a structure from the Materials Project or the Crystallography Open Database and relaxing it with the learned potential PET-OMat"}, "values": {"electronic_permittivity": 3.21, "refractive_index": 1.79, "principal_refractive_indices": [1.79, 1.79, 1.79], "birefringence": 0.0, "reflectance_below_the_gap": 0.08, "electronic_polarisability_Å3_per_formula_unit": 15.1, "electronic_permittivity_tensor": [[3.21, 0, 0], [0, 3.21, 0], [0, 0, 3.21]], "born_charges_e": [{"site": "Mg", "mean": 1.97, "tensor": [[1.98, 0, 0], [0, 1.97, 0.66], [0, 0.66, 1.97]]}, {"site": "Ti", "mean": 4.38}, {"site": "O1", "mean": -1.92}, {"site": "O2", "mean": -2.06, "tensor": [[-2.57, 0, 0], [0, -1.81, 0], [0, 0, -1.81]]}]}, "ground_state": {"method": "r²SCAN", "program": "dft", "energy_above_hull_meV_per_atom": 32, "magnetic_order": "none"}, "run_times": {"this_property": ["HSE06 single point (15 atoms, 16 k-points): 8 s on 16 vCPUs (AMD EPYC).", "HSE06 DFPT permittivity and Born charges with their ground state (15 atoms, 16 k-points, 32-point k-mesh for the field's response in a reduced basis, 384-point k-mesh for the sum of the electric susceptibility, 2×2×2 k-mesh for the exact exchange in that response): 6.6 min on 16 vCPUs (AMD EPYC).", "Together these used 1.8 vCPU-hours."]}}